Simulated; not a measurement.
{"formula": "ZnNi2O4", "space_group": "Cm", "property": "relaxed structure and formation energy", "method": {"name": "r²SCAN+U (U = 2.4 eV on Ni)", "program": "dft", "known_error": "On oxides and halides with a U in our tests, it missed measured formation enthalpies by 0.03 eV per atom and volumes by 1% on average. Its competing phases and elements may have used any of our builds. Put on one zero, their energies agreed within 0.13 meV per atom in nine of ten, but about one magnetic run in fifty ended in another state."}, "notes": ["A learned potential took the relaxation's first steps, and DFT finished it. No distortion of lower symmetry was looked for, except any that an order of spins or orbitals brings, so the crystal may be unstable against one.", "The hull is built from a list of measured and predicted phases of these elements, in the same method. Most of those were relaxed by a learned potential and then loosely by DFT, which in a few left the potential's cell as it was.", "The energies of the metals with a U, and of O₂, F₂ and Cl₂, each have a shift that is fitted to measured formation enthalpies.", "A label such as Zn1 counts that element's sites, in the structure's order.", "The formation energy is relative to hcp Zn, Ni's fitted energy and O₂'s fitted energy.", "In our tests on oxides of divalent Mn or Ni, the gap in r²SCAN with a U was mostly too narrow, by up to 1.8 eV.", "r²SCAN+U can choose the wrong magnetic order, or give one to a crystal that really has none.", "With a U, an order of the d orbitals can distort a crystal far more than it really does."], "caution": "Some of these results are doubtful; see the notes after them.", "values": {"formation_energy_eV_per_atom": -1.178, "energy_above_hull_meV_per_atom": 44, "band_gap_eV": 0.1, "gap_is_direct": false, "least_direct_gap_eV": 0.3, "density_g_per_cm3": 5.91, "volume_Å3_per_atom": 9.9, "magnetic_order": "ferrimagnetic", "kind_of_order_is_decided_in_this_method": true, "net_moment_μB_per_formula_unit": 0.67, "dimensions_of_bonding": 3, "is_polar": true, "nearest_neighbours_Å": {"Ni–O": 1.87, "Zn–O": 1.93}, "neighbours": {"Zn1, Zn3, Zn4 and Zn5": "4 O at 1.93 to 1.97 Å [ZnO₄ tetrahedron]", "Zn2 and Zn6": "6 O at 2.03 to 2.09 Å [ZnO₆ octahedron, angles 79 to 101°]", "Ni1, Ni4 and Ni6": "6 O at 1.88 to 1.90 Å [NiO₆ octahedron, angles 86 to 94°]", "Ni2": "6 O (1 at 1.99, 1 at 2.00 and 4 at 2.04 Å) [NiO₆ octahedron, angles 79 to 101°]", "Ni3 and Ni5": "4 O at 1.94 to 1.95 Å [NiO₄ tetrahedron, angles 107 to 113°]", "Ni7, Ni8 and Ni9": "6 O at 1.87 to 2.10 Å [NiO₆ octahedron, uneven bonds, angles 80 to 100°]", "O1, O4, O8 and O12": "3 Ni at 1.88 to 2.08 Å and 1 Zn at 1.95 to 1.97 Å", "O2, O10, O14 and O18": "2 Ni at 1.87 to 1.91 Å and 2 Zn at 1.93 to 2.07 Å", "O3, O6, O7, O11, O13 and O15": "3 Ni at 1.87 to 2.00 Å and 1 Zn at 1.93 to 2.09 Å", "O5 and O9": "4 Ni at 1.88 to 2.10 Å", "O16 and O17": "3 Ni at 1.88 to 2.04 Å and 1 Zn at 1.96 Å"}, "shortest_distances_of_other_pairs_Å": {"Ni–Ni": 2.88, "Zn–Ni": 2.91, "Zn–Zn": 3.34}, "lowest_mixture_of_other_formulas": [{"formula": "Ni7O8", "space_group": "Fm-3m", "share_of_atoms": 0.612, "formation_energy_eV_per_atom": -1.166, "structure_is_from": "our own calculations"}, {"formula": "ZnO", "space_group": "P6_3mc", "share_of_atoms": 0.286, "formation_energy_eV_per_atom": -1.71, "structure_is_from": "the Materials Project"}, {"formula": "O2", "share_of_atoms": 0.102}], "energy_above_that_mixture_meV_per_atom": 24}, "structure": {"cell": {"a": 10.026, "b": 5.784, "c": 14.337, "beta": 90.94}, "sites": [["Zn", "2a", 0, 0, 0], ["Zn", "2a", 0.0044, 0, 0.6166], ["Zn", "2a", 0.0142, 0, 0.2361], ["Zn", "2a", 0.3312, 0, 0.666], ["Zn", "2a", 0.6644, 0, 0.3338], ["Zn", "2a", 0.6727, 0, 0.9516], ["Ni", "2a", 0.1714, 0, 0.4496], ["Ni", "2a", 0.3392, 0, 0.2844], ["Ni", "2a", 0.3441, 0, 0.9043], ["Ni", "2a", 0.5077, 0, 0.1195], ["Ni", "2a", 0.6755, 0, 0.5702], ["Ni", "2a", 0.8398, 0, 0.7846], ["Ni", "4b", 0.0886, 0.2501, 0.7844], ["Ni", "4b", 0.2575, 0.2501, 0.119], ["Ni", "4b", 0.4204, 0.25, 0.45], ["O", "2a", 0.0176, 0, 0.3721], ["O", "2a", 0.153, 0, 0.7148], ["O", "2a", 0.1935, 0, 0.1876], ["O", "2a", 0.3245, 0, 0.5288], ["O", "2a", 0.3571, 0, 0.0399], ["O", "2a", 0.4848, 0, 0.3808], ["O", "2a", 0.5228, 0, 0.8546], ["O", "2a", 0.6611, 0, 0.1973], ["O", "2a", 0.6886, 0, 0.7058], ["O", "2a", 0.8221, 0, 0.05], ["O", "2a", 0.8538, 0, 0.5198], ["O", "2a", 0.9934, 0, 0.8635], ["O", "4b", 0.0847, 0.2288, 0.5202], ["O", "4b", 0.095, 0.273, 0.048], ["O", "4b", 0.2526, 0.2715, 0.8549], ["O", "4b", 0.2589, 0.2237, 0.3776], ["O", "4b", 0.4194, 0.2239, 0.1908], ["O", "4b", 0.4266, 0.2731, 0.7131]], "relaxed_in": "r²SCAN+U (U = 2.4 eV on Ni)", "before_relaxation": {"source": "a calculated one from the Materials Project", "space_group": "P3m1", "cell": {"a": 5.893, "c": 14.51}, "sites": [["Zn", "1a", 0, 0, 0], ["Zn", "1a", 0, 0, 0.2437], ["Zn", "1a", 0, 0, 0.6187], ["Zn", "1b", "1/3", "2/3", 0.3314], ["Zn", "1b", "1/3", "2/3", 0.9534], ["Zn", "1c", "2/3", "1/3", 0.6664], ["Ni", "1b", "1/3", "2/3", 0.5757], ["Ni", "1c", "2/3", "1/3", 0.2863], ["Ni", "1c", "2/3", "1/3", 0.9064], ["Ni", "3d", 0.166, 0.834, 0.7861], ["Ni", "3d", 0.5, 0.5, 0.1215], ["Ni", "3d", 0.8323, 0.1677, 0.4527], ["O", "1a", 0, 0, 0.3806], ["O", "1a", 0, 0, 0.8656], ["O", "1b", "1/3", "2/3", 0.1956], ["O", "1b", "1/3", "2/3", 0.704], ["O", "1c", "2/3", "1/3", 0.0439], ["O", "1c", "2/3", "1/3", 0.5282], ["O", "3d", 0.1597, 0.8403, 0.5289], ["O", "3d", 0.1801, 0.8199, 0.0485], ["O", "3d", 0.487, 0.513, 0.858], ["O", "3d", 0.5165, 0.4835, 0.3731], ["O", "3d", 0.8163, 0.1837, 0.1969], ["O", "3d", 0.8479, 0.1521, 0.7136]]}}, "notes_on_the_results": {"notes": ["The crystal's relaxation began in space group P3m1 with 42 atoms in the primitive cell, and didn't keep that symmetry.", "Through their 4 O, Zn1 and Zn4 each share corners with 3 Zn (Zn–O–Zn 115 to 118°) and 9 Ni. Through their 6 O, Zn2 and Zn6 each share edges with 6 Ni, and corners with 3 Zn (Zn–O–Zn 115 to 118°) and 3 Ni. Through their 4 O, Zn3 and Zn5 each share corners with 12 Ni. Through its 4 to 6 O, each Ni shares edges with 0 to 2 Zn and 0 to 6 Ni, and corners with 3 to 6 Zn and 0 to 9 Ni (Ni–O–Ni 121 to 130°).", "The crystal lies 44 meV per atom above another structure of this formula, one from the Materials Project in space group I4_1/a. That structure has a formation energy of −1.222 eV per atom and 9.8 Å³ per atom, and is listed with 14 atoms in its primitive cell. On its own mesh of k-points, that structure's gap is 0.2 eV in r²SCAN+U (a full calculation may find another magnetic order, and a gap that differs by about 1 eV).", "Occupations of the d shells' natural orbitals, out of 1 for each spin, with U = 2.4 eV on Ni: Ni5, majority 1.00 × 2, 0.99 × 3 and minority 0.98 × 2, 0.95, 0.15 × 2; Ni2, majority 1.00 × 2, 0.99 × 2, 0.98 and minority 1.00 × 2, 0.99, 0.17, 0.16; Ni3, majority 1.00 × 2, 0.99 × 3 and minority 0.98 × 2, 0.95, 0.15 × 2; Ni7, majority 1.00, 0.99 × 2, 0.98, 0.64 and minority 1.00 × 2, 0.99, 0.33, 0.23. Other sites are left out.", "The electrons with a U may settle in several states, and this is the lowest that a search found in this cell. The orbitals with a U have less symmetry than the starting structure, and the atoms were free to follow.", "The band gap is indirect, from Γ to the zone-boundary point k = (0.5, 0.5, 0). Both edges of the gap belong to the majority spin. The least direct gap within one spin lies at the zone-boundary point k = (0.5, 0.5, 0). Here k is in the reciprocal axes of the conventional cell."]}, "run_times": {"relaxation_and_ground_state": ["The learned potential PET-OMat, first guess at the structure, which DFT may not use (42 atoms): 16 s on 4 vCPUs (AMD EPYC).", "r²SCAN+U single point, 155 runs: from 12 s (42 atoms, 16 k-points, spin-polarised, light settings) to 6.6 min (42 atoms, 288 k-points, spin-polarised) on 16 vCPUs, summing to 2.2 h.", "r²SCAN+U single point (42 atoms, 50 k-points, light settings): 30 s on 4 vCPUs (Intel Xeon).", "r²SCAN+U search for the lowest filling of the orbitals, 2 runs (42 atoms, 9 k-points, spin-polarised, light settings): 6.3 to 7.5 min each on 16 vCPUs (AMD EPYC).", "r²SCAN+U search for the lowest filling of the orbitals, 2 runs (42 atoms, 9 k-points, spin-polarised, light settings): 3.1 to 7.3 min each on 4 vCPUs (Intel Xeon).", "r²SCAN+U relaxation, 10 runs (spin-polarised): from 77 s (42 atoms, 50 k-points, 6 steps) to 6.2 min (42 atoms, 144 k-points, 11 steps) on 16 vCPUs, summing to 33 min.", "r²SCAN+U single point with band energies, 3 runs (42 atoms, 120 k-points, spin-polarised): from 62 s (bands at 15 k-points) to 7.7 min (bands at 105 k-points) on 16 vCPUs, summing to 10 min.", "Together these used 51 vCPU-hours."]}}